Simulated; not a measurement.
{"formula": "Sc3Cu2Zn7", "space_group": "R-3m", "property": "plasma frequency and Fermi velocity", "method": {"name": "r²SCAN", "program": "The DFT code and BoltzTraP2 26.3.1", "known_error": "In our tests on 28 metals, its plasma frequencies missed the measured ones by 13% in the median and were mostly too high, most of all in the magnets Fe and FeSn, at 1.7 and 2.6 times the measured."}, "notes": ["BoltzTraP2 interpolated the bands from 2128 irreducible k-points. The sums over the Fermi surface are at 300 K, without spin–orbit coupling. The plasma frequency is Drude's, unscreened. All electrons are taken to have one mean free path λ, which isn't calculated. Correlations that make electrons heavier are left out."], "values": {"plasma_frequency_eV": 4.87, "rms_fermi_velocity_1e5_m_per_s": 4.85, "resistivity_times_mean_free_path_1e-16_ohm_m2": 10.9, "lowest_plasma_frequency_eV": 4.54, "highest_plasma_frequency_eV": 5.02, "resistivity_times_mean_free_path_along_best_axis_1e-16_ohm_m2": 10.2, "resistivity_times_mean_free_path_along_worst_axis_1e-16_ohm_m2": 12.7}, "structure": {"cell": {"a": 5.131, "c": 24.672}, "sites": [["Sc", "3a", 0, 0, 0], ["Sc", "6c", 0, 0, 0.1421], ["Cu", "6c", 0, 0, 0.3343], ["Zn", "3b", 0, 0, 0.5], ["Zn", "18h", 0.1642, 0.8358, 0.2517]], "relaxed_in": "r²SCAN", "starting_structure": "a calculated one from the Alexandria database"}, "ground_state": {"method": "r²SCAN", "program": "dft", "energy_above_hull_meV_per_atom": 24, "magnetic_order": "none"}, "notes_on_the_results": {"notes": ["The plasma frequency is 5.02 eV in the ab plane and 4.54 along c, with a root mean square of 4.87. On their own k-mesh, these sums have 0.60 states per eV and atom at the Fermi level.", "The resistivity times λ is 10.2 × 10⁻¹⁶ Ω m² in the ab plane and 12.7 along c, with a harmonic mean of 10.9."]}, "run_times": {"this_property": ["r²SCAN single point with band energies (12 atoms, 256 k-points, bands at 58 k-points): 17 s on 4 vCPUs (AMD EPYC).", "r²SCAN single point with band energies, 9 runs (12 atoms, 256 k-points): from 11 s (bands at 132 k-points) to 30 s (bands at 1,064 k-points) on 16 vCPUs (AMD EPYC), summing to 3.2 min.", "BoltzTraP2, band interpolation and Boltzmann transport, 5 runs (12 atoms, 8 bands): from 5 s (58 irreducible k-points) to 31 s (2,128 irreducible k-points) on 4 vCPUs (AMD EPYC), summing to 59 s.", "Together these used 56 vCPU-minutes."]}}